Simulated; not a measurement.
{"formula": "Pd3CuGa", "space_group": "Cmcm", "property": "optical response and colour of a metal", "method": {"name": "r²SCAN", "program": "dft", "known_error": "In our tests on 21 metals, its reflectance near 633 nm missed the measured one by 4 percentage points in the median, but by 19 to 28 in copper, TiN and AuAl₂, and in an earlier test by 38 in VN."}, "notes": ["The spectrum is that of independent particles, without local fields or spin–orbit coupling. The free electrons' damping isn't calculated, but taken as 0.1 eV. The transitions between bands are smeared by 0.1 eV, and their lifetimes, which would smooth peaks and dips, are left out.", "A reflectance is a flat surface's at normal incidence, and the colour is that of its mirror reflection in daylight. They and ε are means over polarisations. The film is free-standing and has that mean ε, and the sunlight is AM1.5G. The sphere is far smaller than the wavelength, and a value for a range is a mean over photon energy.", "r²SCAN puts the filled d bands of Cu too high, so any transitions from them begin too low, in a true metal by some tenths of an eV.", "The lowest plasmon is taken as the first energy at which ε₁ rises through zero with an ε₂ under 2, or under 5 if that zero is sharp."], "structure": {"cell": {"a": 4.126, "b": 16.369, "c": 4.126}, "sites": [["Pd", "4c", 0, 0.0592, 0.25], ["Pd", "4c", 0, 0.2499, 0.25], ["Pd", "4c", 0, 0.4413, 0.25], ["Cu", "4c", 0, 0.6517, 0.25], ["Ga", "4c", 0, 0.8494, 0.25]], "relaxed_in": "r²SCAN", "starting_structure": "a calculated one from the Alexandria database"}, "values": {"unscreened_plasma_energy_of_free_electrons_eV": 5.55, "least_unscreened_plasma_energy_over_polarisations_eV": 5.16, "polarisation_of_plasmon_and_onset": "along a", "lowest_plasmon_eV": null, "interband_onset_eV": null, "reflectance_percent": {"450 nm": 51, "550 nm": 57, "633 nm": 61, "650 nm": 61}, "permittivity_at_633_nm": {"ε1": -7.3, "ε2": 15}, "interband_ε2": {"0.5 eV": 62, "0.75 eV": 45, "1 eV": 34, "1.25 eV": 25, "1.5 eV": 18, "2 eV": 14, "3 eV": 9.5, "5 eV": 5.6}, "plasmonic_quality_−ε1/ε2_at_633_nm": 0.5, "colour_CIELAB": {"L*": 80, "a*": 1, "b*": 6, "C*": 6}, "sunlight_absorbed_by_an_opaque_piece_percent": 34, "daylight_through_a_10_nm_film_percent": 31, "width_of_hyperbolic_range_eV": 0.0, "absorption_of_a_small_sphere_in_water_um2_per_um3": {"400 to 700 nm": 22, "700 to 1350 nm": 5.0}, "mean_interband_ε2_from_800_to_2500_nm": 34}, "ground_state": {"method": "r²SCAN", "program": "dft", "energy_above_hull_meV_per_atom": 6, "magnetic_order": "none"}, "notes_on_the_results": {"notes": ["The free electrons' plasma energy is 5.55 eV (5.9 along a, 5.5 along b and 5.2 along c). The plasmon is given for light polarised along a, where the crystal conducts best. That polarisation's ε₁ first rises through zero at 4.62 eV, but with an ε₂ of 5.3 that is too damped to count as a plasmon. That polarisation has no plasmon up to 24 eV.", "For light polarised along a, the ε₂ of the transitions between bands is already over 1 at 0.3 eV, the lowest energy that is looked at, so no onset is given.", "At 633 nm, depending on the polarisation, it reflects 58% along a, 64% along b and 60% along c, a contrast of 7 points by the unrounded values.", "The absorption of a small sphere of it in water has no strong, clear peak between 0.5 and 5 eV, but rises to 64 μm² per μm³ by 5 eV. The sphere's plasmon needs ε₁ near −3.5 and a small ε₂.", "From 4.61 eV to 5.71 eV, ε₁ is negative for one polarisation and positive for another, and that is the widest of several such stretches. But to count as hyperbolic it has to be larger in size than ε₂ in both, and no such range is 0.05 eV wide. Within that stretch it comes nearest at 4.80 eV, where ε is 0.49 + 5.4i along a, −0.60 + 5.7i along b and 0.55 + 5.2i along c."]}, "run_times": {"this_property": ["r²SCAN single point with independent-particle optics (10 atoms, 540 k-points, 270-point k-mesh for the optics, 162 bands, k·p interpolation between the k-points): 3.5 min on 4 vCPUs (AMD EPYC)."]}}